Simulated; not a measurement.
{"formula": "Y11Ta5O28", "space_group": "Pm", "property": "elastic stiffness", "method": {"name": "r²SCAN, from the stresses under strains of about 1% with the atoms relaxed, at 0 K", "program": "dft", "known_error": "In our tests of r²SCAN on semiconductors and insulators without moments, the bulk modulus was typically 6% from the measured one (167 crystals), and the shear modulus 4%, mostly too high (57)."}, "notes": ["The constants are the independent ones, in Voigt's notation, with x along a and y in the plane of a and b.", "The first three moduli are a polycrystal's, as Hill's means of Reuss's and Voigt's bounds, and they give the sound speeds and the Debye temperature. The hydrostatic bulk modulus is a single crystal's, in the limit of zero pressure. The minimum conductivity is Cahill's estimate of what vibrations alone would carry in the same solid fully disordered, at high temperature, and isn't the crystal's.", "An elastically stable crystal can still have unstable vibrations.", "The values leave out spin–orbit coupling.", "The remaining notes are on the crystal's structure and ground state.", "The gap in r²SCAN is typically 20 to 30% too narrow, by our tests."], "values": {"bulk_modulus_GPa": 175, "shear_modulus_GPa": 90.4, "young_modulus_GPa": 231, "poisson_ratio": 0.28, "elastically_stable": true, "elastic_constants_GPa": {"C11": 264, "C12": 125, "C13": 101, "C22": 315, "C23": 115, "C33": 321, "C44": 88.5, "C55": 74.4, "C66": 107, "C15": -2.9, "C25": 0.4, "C35": 0.9, "C46": -0.7}, "density_g_per_cm3": 6.8, "hydrostatic_bulk_modulus_GPa": 174, "bulk_modulus_bounds_GPa": [174, 175], "shear_modulus_bounds_GPa": [89.4, 91.4], "universal_anisotropy_index": 0.12, "bulk_over_shear_modulus": 1.93, "young_moduli_along_x_y_z_GPa": [203, 240, 265], "linear_compressibilities_along_x_y_z_per_TPa": [2.35, 1.59, 1.81], "longitudinal_sound_speed_km_per_s": 6.59, "transverse_sound_speed_km_per_s": 3.64, "mean_sound_speed_km_per_s": 4.06, "debye_temperature_K": 515, "minimum_lattice_thermal_conductivity_W_per_m_K": 1.4}, "structure": {"cell": {"a": 7.394, "b": 7.376, "c": 10.431, "beta": 90.19}, "sites": [["Y", "1a", 0, 0, 0], ["Y", "1a", 0.0174, 0, 0.5163], ["Y", "1a", 0.4836, 0, 0.5114], ["Y", "1a", 0.5258, 0, 0.0007], ["Y", "1b", 0.027, 0.5, 0.9797], ["Y", "1b", 0.5172, 0.5, 0.4779], ["Y", "1b", 0.9973, 0.5, 0.4908], ["Y", "2c", 0.2364, 0.2426, 0.2493], ["Y", "2c", 0.7512, 0.2484, 0.7417], ["Ta", "1b", 0.4947, 0.5, 0.9709], ["Ta", "2c", 0.2505, 0.2763, 0.7312], ["Ta", "2c", 0.7576, 0.2517, 0.2418], ["O", "1a", 0.2478, 0, 0.3803], ["O", "1a", 0.2577, 0, 0.6757], ["O", "1a", 0.2678, 0, 0.1114], ["O", "1a", 0.7458, 0, 0.1688], ["O", "1a", 0.7597, 0, 0.8771], ["O", "1a", 0.7472, 0, 0.6119], ["O", "1b", 0.2503, 0.5, 0.3672], ["O", "1b", 0.2797, 0.5, 0.8408], ["O", "1b", 0.291, 0.5, 0.0921], ["O", "1b", 0.74, 0.5, 0.8832], ["O", "1b", 0.7522, 0.5, 0.6085], ["O", "1b", 0.7568, 0.5, 0.3126], ["O", "2c", 0.0341, 0.2641, 0.6205], ["O", "2c", 0.0592, 0.2324, 0.8656], ["O", "2c", 0.4666, 0.2455, 0.8756], ["O", "2c", 0.4649, 0.273, 0.6187], ["O", "2c", 0.5503, 0.2167, 0.3542], ["O", "2c", 0.5996, 0.3156, 0.0975], ["O", "2c", 0.9519, 0.2182, 0.3668], ["O", "2c", 0.9751, 0.2772, 0.1243]], "relaxed_in": "r²SCAN", "starting_structure": "a calculated one from the Materials Project"}, "ground_state": {"method": "r²SCAN", "program": "dft", "energy_above_hull_meV_per_atom": 30, "magnetic_order": "none"}, "notes_on_the_results": {"notes": ["The remaining notes are on the crystal's structure and ground state.", "Another structure of this formula, one from the Materials Project in space group P1, lies 9 meV per atom below the crystal."]}, "run_times": {"this_property": ["r²SCAN relaxation in a fixed cell for the elastic constants, 9 runs (44 atoms, 36 k-points): from 59 s (5 steps) to 2.7 min (10 steps) on 16 vCPUs (AMD EPYC), summing to 17 min."]}}